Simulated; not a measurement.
{"property": "binding energies and charge levels of a defect pair", "host": "α-Al₂O₃", "formula": "Al2O3", "space_group": "R-3c", "defect": "Hf on a site of Al next to Si on a site of Al", "symbol": "Hf_Al–Si_Al", "method": "The defects' values and the gaps are calculated by DFT, and not measured. The main ones are the hybrid HSE06's, with PBE0's and r²SCAN's beside them where those were obtained. The program is the DFT code, a plane-wave PAW code, at 420 eV, with one mean-value k-point in each supercell. In every functional the cell is held at r²SCAN's lattice, and the host's sites and the distances between them are r²SCAN's. At each charge r²SCAN relaxed many starts in the small cell (sites, bonds made or broken, spins and random moves), and the best of those in the main cell. HSE06 then relaxed the best few at the charges that might be stable, with further starts where a carrier might settle on one atom. PBE0, whose gap is wider, relaxed HSE06's lowest states again. Charged cells have Kumagai and Oba's correction (Phys. Rev. B 89, 195205), by our own code, with the static permittivity. Band edges are the perfect crystal's in the same functional, a hybrid's from a coarse mesh plus r²SCAN's change to a fine one, and they aren't shifted to the measured gap. As a check of the size, r²SCAN's lowest structures were relaxed again in the large cell. There is no spin–orbit coupling, dispersion term or vibrational energy. Each run's spin is collinear and fixed. Open shells with no net spin were tried only on dangling bonds in a covalent crystal, or where some moments had turned over by themselves. Holes on separate anions were mostly tried only with parallel spins, so their net spin is undecided.", "known_error": "Against 60 measured levels of pairs, most of them in Si and none a deep one in an oxide, this method's HSE06 missed by 0.09 eV on average and by at most 0.42, so close levels or spins may be in the wrong order, and 14 of the 60 came out metastable or at or beyond a band's edge. Against 18 measured binding energies HSE06 missed by 0.21 eV on average and by at most 0.74, nearly always binding too strongly. Other functionals' values weren't checked against measurements. Levels in wide-gap oxides and nitrides are probably less sure, since they move with the share of exact exchange. The large cell moved about 95% of r²SCAN's levels and bindings by 0.09 eV or less, though it tends to move a layered host's further. Searching 61 defects again, with three times the random moves, found a lower state in HSE06 for 5 of them, by 0.2 to 0.5 eV, and at 7 of 183 stable charges.", "definitions": "The two parts are nearest neighbours of their kinds of site, and an interstitial lies beside its partner or on an atom beside it. A binding energy is the separate parts' energy less the pair's, so it's positive where they attract. At a fixed charge the parts share it in the cheapest way that their counted states allow, which may leave a hole (h⁺) or an electron (e⁻) to the crystal. At a given Fermi level each has its own stable charge, and electrons come and go at that level. A neutral defect is the lowest of its neutral state and its charged ones with their carriers given to the crystal, at the band's edge or self-trapped. Each charge has the lowest sites, shape and spin that were found for it, so a level may join states on unlike sites. Levels are thermodynamic. Stable charges, structures and unlabelled values are HSE06's. A level at or just beyond an edge is of a localised state, and may lie inside the real gap, above all where HSE06's is too narrow. Another functional's values are for the same charges, from its own valence band, and may lie outside its own gap. They're left out where no such state was obtained in it, or its lowest isn't counted. A state isn't counted if a carrier has over 30% of its weight spread on the far half of the atoms, so shallow, hydrogen-like levels are missing, and such a donor or acceptor shows as charged across the gap. Nor is one in which the host breaks down at an extreme charge, by joining its anions with more holes than the parts bring or by further atoms leaving their sites, though most that have a milder charge's shape do count, as do most pairs with v_O at +2. Such states weren't searched in full. A state's energy is its cell's less the perfect cell's, with its electrons exchanged at the valence band's top and no reservoir for its atoms. Its nearest atoms are in Å from its middle. An atom's moment is the spin in its share of the cell, which can be a neighbour's dangling bond's. A small v is a vacancy.", "notes_with_values_in_HSE06_unless_they_name_another_method": ["Some of these results are doubtful; see the notes after them."], "band_gap_eV": {"HSE06": 8.11, "PBE0": 8.86, "r2SCAN": 7.14}, "binding_energies": {"at_fixed_charge": [{"reaction": "Hf_Al(+1) + Si_Al(+1) → Hf_Al–Si_Al(+2)", "binding_eV": {"HSE06": -0.36, "PBE0": -0.36, "r2SCAN": -0.37, "r2SCAN_in_the_large_cell": -0.36}}, {"reaction": "Hf_Al(+1) + Si_Al(-1) → Hf_Al–Si_Al(0)", "binding_eV": {"HSE06": 2.8, "PBE0": 2.8, "r2SCAN": 2.87, "r2SCAN_in_the_large_cell": 2.87}}, {"reaction": "Hf_Al(-1) + Si_Al(-1) → Hf_Al–Si_Al(-2)", "binding_eV": {"HSE06": 2.25, "PBE0": 2.25, "r2SCAN": 2.26, "r2SCAN_in_the_large_cell": 2.35}}, {"reaction": "Hf_Al(-1) + Si_Al(-3) → Hf_Al–Si_Al(-4)", "binding_eV": {"HSE06": 2.2, "PBE0": 2.19}}], "by_fermi_level_in_HSE06": [{"fermi_level": "the valence band's top", "reaction": "Hf_Al(+1) + Si_Al(+1) → Hf_Al–Si_Al(+2)", "binding_eV": {"HSE06": -0.36}}, {"fermi_level": "mid-gap", "reaction": "Hf_Al(+1) + Si_Al(+1) → Hf_Al–Si_Al(+2)", "binding_eV": {"HSE06": -0.36}}, {"fermi_level": "the conduction band's bottom", "reaction": "Hf_Al(-2) + Si_Al(-3) → Hf_Al–Si_Al(-4) + e⁻", "binding_eV": {"HSE06": 2.07}}], "between_neutral_defects_in_HSE06": {"binding_eV": {"HSE06": 3.14}, "with_their_carriers_in_the_crystal": []}, "further_apart_in_r2SCAN": {"charge": 2, "about": "Some pairings beyond nearest neighbours, on the nearest pair's kinds of site, each relaxed once at its spin, with no search. A negative energy means that it's bound more strongly.", "pairings": [{"sites_apart_Å": 3.85, "energy_above_the_nearest_pair_eV": {"r2SCAN": 0.01}}]}}, "stable_charges_in_HSE06": [2, 0, -2, -4], "charge_transition_levels": [{"transition": "(+2/0)", "above_valence_band_eV": {"HSE06": 5.47, "PBE0": 5.85, "r2SCAN": 4.67, "r2SCAN_in_the_large_cell": 4.67}, "below_conduction_band_in_HSE06_eV": 2.64}, {"transition": "(0/-2)", "above_valence_band_eV": {"HSE06": 7.38, "PBE0": 7.76, "r2SCAN": 6.64, "r2SCAN_in_the_large_cell": 6.59}, "below_conduction_band_in_HSE06_eV": 0.73}, {"transition": "(-2/-4)", "above_valence_band_eV": {"HSE06": 7.84, "PBE0": 8.22}, "below_conduction_band_in_HSE06_eV": 0.27}], "levels_of_metastable_charges_between": [{"transition": "(+2/+1)", "above_valence_band_eV": {"HSE06": 6.11, "r2SCAN": 5.2}, "below_conduction_band_in_HSE06_eV": 2.0}, {"transition": "(+1/0)", "above_valence_band_eV": {"HSE06": 4.82, "r2SCAN": 4.14}, "below_conduction_band_in_HSE06_eV": 3.28}, {"transition": "(0/-1)", "above_valence_band_eV": {"HSE06": 7.78, "r2SCAN": 6.93}, "below_conduction_band_in_HSE06_eV": 0.33}, {"transition": "(-1/-2)", "above_valence_band_eV": {"HSE06": 6.98, "r2SCAN": 6.34}, "below_conduction_band_in_HSE06_eV": 1.13}, {"transition": "(-2/-3)", "above_valence_band_eV": {"HSE06": 7.93, "r2SCAN": 7.05}, "below_conduction_band_in_HSE06_eV": 0.18}, {"transition": "(-3/-4)", "above_valence_band_eV": {"HSE06": 7.75}, "below_conduction_band_in_HSE06_eV": 0.36}], "parts_alone": {"Hf_Al": {"stable_charges_in_HSE06": [1, 0, -1, -2], "charge_transition_levels": [{"transition": "(+1/0)", "above_valence_band_eV": {"HSE06": 6.77, "PBE0": 7.17, "r2SCAN": 5.95, "r2SCAN_in_the_large_cell": 5.94}, "below_conduction_band_in_HSE06_eV": 1.33}, {"transition": "(0/-1)", "above_valence_band_eV": {"HSE06": 7.43, "PBE0": 7.82, "r2SCAN": 6.73, "r2SCAN_in_the_large_cell": 6.71}, "below_conduction_band_in_HSE06_eV": 0.67}, {"transition": "(-1/-2)", "above_valence_band_eV": {"HSE06": 7.98, "PBE0": 8.37, "r2SCAN": 7.19, "r2SCAN_in_the_large_cell": 7.16}, "below_conduction_band_in_HSE06_eV": 0.13}]}, "Si_Al": {"stable_charges_in_HSE06": [1, -1, -2, -3], "charge_transition_levels": [{"transition": "(+1/-1)", "above_valence_band_eV": {"HSE06": 7.04, "PBE0": 7.43, "r2SCAN": 6.29, "r2SCAN_in_the_large_cell": 6.29}, "below_conduction_band_in_HSE06_eV": 1.06}, {"transition": "(-1/-2)", "above_valence_band_eV": {"HSE06": 7.74, "PBE0": 8.12, "r2SCAN": 6.89, "r2SCAN_in_the_large_cell": 6.83}, "below_conduction_band_in_HSE06_eV": 0.37}, {"transition": "(-2/-3)", "above_valence_band_eV": {"HSE06": 7.89, "PBE0": 8.27, "r2SCAN": 7.28, "r2SCAN_in_the_large_cell": 7.34}, "below_conduction_band_in_HSE06_eV": 0.22}], "levels_of_metastable_charges_between": [{"transition": "(+1/0)", "above_valence_band_eV": {"HSE06": 7.66, "r2SCAN": 6.78}, "below_conduction_band_in_HSE06_eV": 0.45}, {"transition": "(0/-1)", "above_valence_band_eV": {"HSE06": 6.43, "r2SCAN": 5.79}, "below_conduction_band_in_HSE06_eV": 1.68}]}}, "states": [{"method": "HSE06", "charge": 2, "stable_for_fermi_levels_eV": [0.0, 5.47], "net_spin_μB": 0, "structure": "One Hf lies on a 6-fold site of Al, with 6 O at 1.97 to 2.12 Å. One Si lies on a 6-fold site of Al, with 6 O at 1.75 to 1.88 Å. Those two atoms are 3.29 Å apart.", "energy_eV": {"HSE06": -15287.223}, "of_which_Kumagai_Oba_correction_eV": 1.14, "nearest_atoms": ["Hf -1.21 0.72 0.84", "Si 1.21 -0.72 -0.84", "O 0.60 0.68 0.00", "O 2.73 -0.77 0.04", "O 0.31 -1.97 0.05", "O 1.87 -1.90 -2.02", "O 1.89 0.53 -2.05", "O -0.25 -0.67 -2.00", "O -2.22 2.23 0.07", "O -2.02 -0.91 0.07", "O -0.42 1.98 2.31", "O -2.72 0.74 2.31", "O -0.50 -0.62 2.31"], "next_state_found": {"method": "HSE06", "higher_by_eV": {"HSE06": 0.03}, "net_spin_μB": 0, "structure": "One Si lies on a 6-fold site of Al, with 6 O at 1.74 to 1.89 Å. One Hf lies on a 6-fold site of Al, with 6 O at 1.97 to 2.12 Å. Those two atoms are 3.47 Å apart."}}, {"method": "HSE06", "charge": 1, "stable_for_fermi_levels_eV": null, "net_spin_μB": 1, "structure": "One Hf lies on a 6-fold site of Al, with 6 O at 2.04 to 2.08 Å. One Si lies on a 6-fold site of Al, with 3 O at 1.68 Å. Those two atoms are 2.70 Å apart. Its largest moments, in μB, are 0.41 on Si, 0.12 on Hf, 0.11 on O, 0.11 on O and 0.11 on O.", "energy_eV": {"HSE06": -15281.113}, "of_which_Kumagai_Oba_correction_eV": 0.398}, {"method": "HSE06", "charge": 0, "stable_for_fermi_levels_eV": [5.47, 7.38], "net_spin_μB": 0, "structure": "One Si lies on a 6-fold site of Al, with 3 O at 1.72 Å. One Hf lies 0.41 Å from a 6-fold site of Al, with 6 O at 2.02 to 2.17 Å and 1 Si at 2.53 Å. Those two atoms are 2.53 Å apart.", "energy_eV": {"HSE06": -15276.292}, "of_which_Kumagai_Oba_correction_eV": 0, "nearest_atoms": ["Si 0.00 0.00 1.26", "Hf 0.00 0.00 -1.26", "O -0.89 -1.33 1.90", "O -0.71 1.43 1.90", "O 1.59 -0.10 1.90", "O -1.87 -0.03 -0.49", "O 0.91 1.63 -0.49", "O 0.96 -1.60 -0.49", "O -1.01 1.45 -2.52", "O -0.76 -1.60 -2.52", "O 1.76 0.14 -2.52"]}, {"method": "HSE06", "charge": -1, "stable_for_fermi_levels_eV": null, "net_spin_μB": 1, "structure": "One Si lies 0.54 Å from a 6-fold site of Al, with 3 O at 1.87 Å. One Hf lies 0.53 Å from a 6-fold site of Al, with 6 O at 1.99 to 2.22 Å. Those two atoms are 2.66 Å apart. Its largest moments, in μB, are 0.47 on Si.", "energy_eV": {"HSE06": -15268.513}, "of_which_Kumagai_Oba_correction_eV": -0.069}, {"method": "HSE06", "charge": -2, "stable_for_fermi_levels_eV": [7.38, 7.84], "net_spin_μB": 0, "structure": "One Si lies 0.63 Å from a 6-fold site of Al, with 3 O at 1.93 to 1.94 Å and 1 Al at 2.36 Å. One Hf lies 0.57 Å from a 6-fold site of Al, with 6 O at 1.98 to 2.24 Å. Those two atoms are 2.71 Å apart. Of the host's other atoms, these have drawn apart: Al–O from 1.97 to 2.71 Å, Al–O from 1.97 to 2.71 Å and Al–O from 1.97 to 2.70 Å.", "energy_eV": {"HSE06": -15261.538}, "of_which_Kumagai_Oba_correction_eV": 0.125, "nearest_atoms": ["Si 0.00 0.00 1.35", "Hf 0.00 0.00 -1.35", "O 1.92 -0.12 1.55", "O -1.07 -1.60 1.55", "O -0.85 1.73 1.55", "O 0.92 1.63 -0.71", "O -1.87 -0.02 -0.71", "O 0.95 -1.61 -0.71", "O 1.75 0.15 -2.74", "O -1.00 1.44 -2.74", "O -0.75 -1.59 -2.74", "Al 0.00 0.00 3.72"], "next_state_found": {"method": "HSE06", "higher_by_eV": {"HSE06": 0.29}, "net_spin_μB": 0, "structure": "One Si lies 0.96 Å from a 6-fold site of Al, with 3 O at 1.84 to 2.05 Å. One Hf lies 0.45 Å from a 6-fold site of Al, with 7 O at 1.91 to 2.85 Å. Those two atoms are 2.60 Å apart."}}, {"method": "HSE06", "charge": -3, "stable_for_fermi_levels_eV": null, "net_spin_μB": 1, "structure": "One Si lies between the sites, with 3 O at 1.75 to 2.10 Å. One Hf lies 0.35 Å from a 6-fold site of Al, with 6 O at 1.97 to 2.25 Å and 1 Si at 2.45 Å. A 6-fold site of Al is empty, 1.24 Å from the Si and 2.46 Å from the Hf. Those two atoms are 2.45 Å apart. Of the host's other atoms, these have drawn apart: O–Al from 1.97 to 2.83 Å. Its largest moments, in μB, are 0.26 on Si, 0.20 on Hf, 0.16 on Al and 0.10 on O.", "energy_eV": {"HSE06": -15253.608}, "of_which_Kumagai_Oba_correction_eV": 0.781}, {"method": "HSE06", "charge": -4, "stable_for_fermi_levels_eV": [7.84, 8.11], "net_spin_μB": 0, "structure": "One Si lies between the sites, with 2 O at 1.78 to 2.28 Å. One Hf lies 0.34 Å from a 6-fold site of Al, with 6 O at 2.00 to 2.27 Å and 1 Si at 2.34 Å. A 6-fold site of Al is empty, 1.24 Å from the Si and 2.49 Å from the Hf. Those two atoms are 2.34 Å apart. Of the host's other atoms, these have drawn apart: O–Al from 1.97 to 2.87 Å.", "energy_eV": {"HSE06": -15245.862}, "of_which_Kumagai_Oba_correction_eV": 1.714, "nearest_atoms": ["Si 0.43 0.13 0.82", "Hf -1.29 -0.68 -0.55", "O 0.52 -1.50 0.12", "O -0.69 0.64 -1.93", "O 2.73 0.35 0.60", "O 1.63 1.89 -1.74", "O -2.52 0.64 0.60", "O -0.78 -2.47 -1.67", "O -2.29 -2.23 0.63", "O -0.04 2.36 0.67", "O 1.72 -0.76 -1.86", "O -3.29 -0.66 -1.62", "Al 0.84 0.43 3.16", "Al -1.47 -0.82 2.08", "Al 0.88 0.58 -2.81"], "next_state_found": {"method": "HSE06", "higher_by_eV": {"HSE06": 1.01}, "net_spin_μB": 0, "structure": "One Hf lies on a 6-fold site of Al, with 6 O at 2.07 to 2.17 Å and 1 Si at 2.47 Å. One Si lies 0.87 Å from a 6-fold site of Al, with 2 O at 1.82 to 2.18 Å and 1 Al at 2.36 Å. Those two atoms are 2.47 Å apart. Of the host's other atoms, these have drawn apart: Al–O from 1.97 to 2.81 Å, Al–O from 1.97 to 2.88 Å and Al–O from 1.97 to 2.71 Å."}}, {"method": "HSE06", "charge": -5, "stable_for_fermi_levels_eV": null, "net_spin_μB": 1, "structure": "One Hf lies 0.30 Å from a 6-fold site of Al, with 6 O at 2.13 to 2.23 Å, 1 Si at 2.45 Å and 2 Al at 2.60 to 2.70 Å. One Si lies 0.82 Å from a 6-fold site of Al, with 2 O at 1.91 to 2.07 Å, 2 Al at 2.40 to 2.45 Å and 1 Hf at 2.45 Å. Those two atoms are 2.45 Å apart. Of the host's other atoms, these have drawn apart: Al–O from 1.97 to 2.78 Å, Al–O from 1.97 to 2.84 Å, Al–O from 1.97 to 2.57 Å and Al–O from 1.97 to 2.75 Å. Its largest moments, in μB, are 0.47 on Hf and 0.14 on Al.", "energy_eV": {"HSE06": -15236.448}, "of_which_Kumagai_Oba_correction_eV": 2.81}], "search": {"charges_tried": [-6, -5, -4, -3, -2, -1, 0, 1, 2], "r2SCAN_relaxations_in_the_small_cell": 483, "r2SCAN_relaxations_in_the_main_cell": 70, "HSE06_relaxations": 26}, "host_crystal": {"lattice": "relaxed in r²SCAN", "primitive_cell_Å": ["-4.7587 0.0000 0.0000", "2.3794 -4.1212 0.0000", "-2.3794 1.3737 4.3315"], "atoms_Å": ["Al -4.7587 0.0000 1.9243", "Al 0.0000 -2.7474 2.4072", "Al -2.3794 -1.3737 0.2415", "Al -2.3794 -1.3737 4.0901", "O -3.3008 0.0000 3.2487", "O -1.4579 -2.7474 1.0829", "O -3.1083 -2.8586 3.2487", "O -1.6504 0.1112 1.0829", "O -0.7289 -1.2626 3.2487", "O -4.0298 -1.4849 1.0829"], "static_permittivity_in_r2SCAN_xx_yy_zz": [9.3, 9.3, 11.3], "supercells": {"small": {"atoms": 80, "nearest_image_Å": 9.5}, "main": {"atoms": 190, "nearest_image_Å": 12.7, "matrix": [[-2, -3, -1], [0, 2, -1], [3, 0, -1]], "k_point": [0.23, -0.23, -0.25]}, "large": {"atoms": 380, "nearest_image_Å": 16.1}}}, "notes_on_the_results": {"notes_with_values_in_HSE06_unless_they_name_another_method": ["Hf_Al–Si_Al(-4) is metastable: in r²SCAN the same atoms are 0.72 eV lower as another defect, which isn't counted and wasn't itself searched. There: One Al lies between the sites, with 5 O at 1.80 to 2.13 Å. One O lies between the sites, with 3 Al at 1.81 to 2.09 Å, 1 Hf at 2.07 Å and 3 O at 2.12 to 2.22 Å. One Hf lies 0.40 Å from a 6-fold site of Al, with 6 O at 2.07 to 2.20 Å, 1 Si at 2.37 Å and 1 Al at 2.67 Å. One Si lies 0.75 Å from a 4-fold site of O, with 1 O at 1.76 Å. A 6-fold site of Al is empty, 2.19 Å from the Al, 4.86 Å from the O and 3.25 Å from the Hf. A 6-fold site of Al is empty, 1.67 Å from the Al, 4.87 Å from the O and 3.34 Å from the Hf. The two empty sites are 3.85 Å apart.", "Hf_Al–Si_Al(-4) has more electrons than such parts usually hold, near the conduction band, so some may be the host's own.", "Hf_Al(-2) has more electrons than such parts usually hold, near the conduction band, so some may be the host's own.", "Hf_Al(-3) has a state in which atoms of the host have left their sites to take the further electrons, which isn't counted. It would lie under the more positive charges for a Fermi level above 7.97 eV.", "Si_Al(-2) has more electrons than such parts usually hold, near the conduction band, so some may be the host's own.", "Si_Al(-3) has more electrons than such parts usually hold, near the conduction band, so some may be the host's own."]}, "run_times": ["search of many r²SCAN relaxations, four at a time, in the small cell, 13 runs (80 atoms): 566 to 1,990 s each on 16 vCPUs (AMD EPYC).", "r²SCAN relaxation, in the main cell, 72 runs: 32 to 273 s each on 8 vCPUs (AMD EPYC, Intel Xeon).", "HSE06 band edges, in the primitive cell (10 atoms): 9 s on 32 vCPUs (AMD EPYC).", "r²SCAN band edges, in the primitive cell, 2 runs (10 atoms): 8 to 29 s each on 32 vCPUs (AMD EPYC).", "HSE06 relaxation, in the main cell, 27 runs: 5 to 15 s each on one H100.", "r²SCAN relaxation, in the large cell: 32 s on 32 vCPUs (AMD EPYC).", "r²SCAN relaxation, in the large cell, 4 runs: 6 to 10 s each on one H100.", "PBE0 relaxation, in the main cell, 5 runs: 5 to 6 s each on one H100.", "PBE0 band edges, in the primitive cell (10 atoms): 10 s on 32 vCPUs (AMD EPYC)."]}